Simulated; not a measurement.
{"film": "amorphous In–Zn oxide (In:Zn = 5:1)", "defect": "one added H", "series": "Added H atoms in amorphous In–Zn oxide (In:Zn = 5:1), from site to site", "method": "Plane-wave PAW DFT in our DFT code, at the one k-point (¼, ¼, ¼) and at the film's own fixed lattice. r²SCAN found the structures, with the middle of a smooth cutoff at 330 eV in the searches and then at 540 eV. HSE06, DD-PBE0 and HISS are single points at those structures, at 510 eV. DD-PBE0 has 1/ε∞ = 0.244 of exact exchange, by the film's calculated ε∞, and HISS is a double range-separated hybrid. An even number of electrons was relaxed without spin, and then tested for a lower magnetic state in r²SCAN, but in the hybrids only at saddles with a narrow gap. \"HSE06, relaxed\" is no single point, but has each structure converged again in HSE06. At each charge DFT relaxed starting structures about the site, and for a full shell that stayed there a learned potential proposed more. The lowest form at the site was taken, which needn't be the lowest in the cell. Where hops were searched, it then settled, step by step, into any lower minimum that it reaches with its electrons kept, either over less than 0.2 eV or, if that minimum is no hop away, by a way no higher than its lowest hop. Values are for the settled form unless they say otherwise. H was searched throughout one sphere, of radius 3.5 Å about an O, so its forms lie at different places. At +1 it's a hydroxyl. At −1 it was searched as H⁻ on metal, and separately as a hydroxyl beside two electrons that metals trap within 4.2 Å of the H, and a level takes the lower of those in each method unless it says otherwise. That second search mostly began by drawing two metals together as the O between them made way. It had no learned potential, hops or settling, so how fast its form arises is unknown, and charge 0 wasn't started from it. A formation energy has the Fermi level at the conduction edge, counts O from ½O₂ and H from ½H₂ at rest, and has Kumagai and Oba's correction for a charge's images. A level (q/q′) is the Fermi level at which those charges tie. Levels are counted from the same method's conduction edge in the perfect cell, with its atoms at rest, so a negative one is in the gap and a positive one in the band. That edge is at Γ, from a 2×2×2 mesh. Electrons that spread over more than a quarter of the atoms are the band's, and give no value. Atoms' shares and charges, lengths and harmonic wavenumbers are r²SCAN's. A free energy adds the ideal gas and three modes for each atom that comes or goes, and no other change in the film's vibrations or edges. To see whether the glass itself had relaxed, each full shell's form was undone, with any missing O put back in the best of up to 25 holes. A form one hop away wasn't, and may include such a gain. It's the end of one of the lowest few hops, and others may end lower. In, Ga and Zn count as bonded to O within 2.65, 2.35 and 2.5 Å, and to H within 2.45, 2.2 and 2.25. A bond to O is broken or made if it passes that by 0.15 Å on both sides. Coordinates are in Å from the O, the vacant site, the H or the middle of two H.", "film's_making": "The film is modelled by 7 cubic, periodic and stoichiometric cells of 174 atoms, with no surface and no hydrogen of their own. A learned potential cooled each from a melt, at 30 K/ps from 1,900 to 700 K, at no pressure. Most compositions were cooled more slowly, but those like this one then tend to crystallise. 1 more of this film's cells was dropped for beginning to crystallise. r²SCAN relaxed the cells to zero pressure, though a cube keeps a shear stress of about 1 GPa, and aged them: it put a vacancy (neutral, and +2) or a proton at each O, or a hydride beside each metal atom, relaxed, undid that and relaxed again, and kept any form that was over 0.04 eV lower with no O–O or metal–metal bond. A wider search can still find lower ones. A sputtered or ALD film isn't made so, and its structure may differ.", "known_errors": "At 34 sites r²SCAN's search was repeated with twice the effort and another seed. Of their 60 forms, 49 kept their energy within 0.05 eV. Seven came out lower, by up to 0.4 eV (about 30% of r²SCAN's gap), and four higher, by up to 0.75. Forms in five compositions were relaxed again in cells eight times as large, in r²SCAN at the lower cutoff and with no new search. Some bare vacancies then gave their electrons to the band, and fell by 0.4 to 1.5 eV (30% of r²SCAN's gap or more), so the small cell can hold forms that a film wouldn't. They were all three neutral ones whose filled level lay within 0.3 eV of the conduction edge, three of 13 from there to 0.7, and seven of nine at +1 within 0.6, but none of 13 deeper forms. With electrons kept at the defect, 39 levels moved by 0.05 eV (root mean square; 4% of that gap), and 81 formation energies by 0.06, but 20 others, in which more than five atoms move over 0.5 Å, by 0.18 (15%). At the same structures, 16 r²SCAN levels differed in VASP by 0.04 eV, and 40 formation energies by 0.07 (root mean squares; 3 and 5% of the gap). From each method's conduction edge, 29 levels lay on average 0.57 eV higher in r²SCAN than in the RPA with G₀W₀'s edge, and 0.40 higher in HSE06 (19 and 14% of G₀W₀'s gap). DD-PBE0's and HISS's differed from the RPA's by 2 and 5% of it (root mean squares), though their gaps are 17% wider. Those tests were made before the hydroxyl was searched at −1. With about twice the starts its energy stayed within 0.05 eV at 17 of 24 sites, fell at six, by up to 0.3 eV (about 25% of r²SCAN's gap), and rose at one, by 0.4. A site then also starts from the whole cell's other minima, which lowered about one in eight, by a median of 0.3 eV and up to 1.2. Others may be missed by as much. In cells eight times as large, 20 forms with two electrons trapped beside one H were relaxed again too. Five of the nine whose filled level lay over r²SCAN's conduction edge or within 0.3 eV of it gave them to the band, but none of 11 deeper ones. With their electrons kept, their levels moved by 0.05 eV (root mean square; 3% of r²SCAN's gap). With the hydroxyl, 13 r²SCAN levels differed in VASP by 0.02 eV (2% of the gap), and 11 lay on average 0.57 eV over the RPA's, HSE06's 0.36 over, DD-PBE0's 0.04 under and HISS's 0.06 over (19, 12, 1 and 2% of G₀W₀'s gap). The correction for images puts its whole charge at the H, which by a model of two point charges lowers its level by about 0.02 eV.", "lab_check": "We found no measured thermodynamic level or formation energy of this defect in an amorphous film, so those and their trends with composition are unchecked. r²SCAN and HSE06 make H a shallow donor in crystalline ZnO, In₂O₃ and β-Ga₂O₃, as H or muonium is observed to be, while DD-PBE0 and HISS put its (+1/−1) level 0.3 eV under β-Ga₂O₃'s conduction edge. In dense amorphous InGaZnO₄ each method makes the lowest H⁺ stabler than the lowest H⁻ up to the conduction edge, in all eight cells, and in HSE06 no neutral atom was stable at any of 58 sites, as measured carriers and muons imply. A hydroxyl beside two trapped electrons, which was searched after that check, is stabler than the cell's lowest H⁺ at the edge in one of them in DD-PBE0 and HISS, and in none in r²SCAN or HSE06. With no bar set, H⁻'s filled level there (at the 50 or so sites where it stood out from the valence band) was on average 27% shallower in HSE06 than a measured state that grows with H but may be OH's, and 3 to 6% deeper in HISS and DD-PBE0. Five of hydrogen's harmonic wavenumbers in crystalline ZnO and In₂O₃ were 5.3% from measured ones in r²SCAN (root mean square, with the stretches' anharmonicity taken out), which just misses our bar of 5%. HSE06's gap of amorphous InGaZnO₄ is 21% under measured ones, and DD-PBE0's and HISS's are 8 to 9% over.", "cell": {"atoms": "In60 Zn12 O102", "side_Å": 13.24, "film's_density_g/cm³": 6.63}, "site": "cell 3, site 108, an O that was chosen at random, apart from its cell's others", "cell's_gap_eV": {"r²SCAN": 0.94, "HSE06": 1.91, "DD-PBE0": 2.54, "HISS": 2.8, "HSE06, relaxed": 2.0}, "calculated_static_permittivity_in_the_correction": 15.4, "charges": [{"charge": "+1", "starting_structures": "52, of which 9 went to another place or bonding", "hydrogen_is": "a hydroxyl", "hydrogen": [{"nearest_O_Å": 0.992, "next_O_Å": 1.79, "between_those_O_Å": 2.78, "nearest_O's_metals": "Zn at 2.02 Å (4 O), In at 2.18 Å (6 O), In at 2.37 Å (6 O)", "Bader_charge_e": 0.61}], "from_the_chosen_site_Å": 3.48, "film's_change": {"furthest_move": "In by 0.94 Å", "move_over_0.5_Å": "2 In and 1 O", "bonds_broken": "3 In–O", "bonds_made": "3 In–O"}, "atoms_within_3.5_Å_xyz": "H 0.00 0.00 0.00; O 0.11 -0.88 0.44; O -0.25 1.59 -0.79; Zn 1.98 -1.27 -0.21; O -1.31 1.14 1.95; In -2.20 1.43 0.07; O 2.14 0.07 -1.64; In -0.53 -0.82 2.53; In 0.79 1.30 -2.63; In -0.55 -3.01 -0.37; O -1.32 -2.23 -2.12; O 1.13 0.44 3.15; O -3.34 -0.37 -0.38", "H's_wavenumbers_cm⁻¹": [3191, 1136, 940], "formation_energy_eV": {"r²SCAN": -1.5, "HSE06": -1.3, "DD-PBE0": -1.03, "HISS": -0.92, "HSE06, relaxed": -1.25}, "of_which_the_images'_correction_in_r²SCAN_eV": 0.09}, {"charge": "0", "searched_without": "any start from the hydroxyl beside trapped electrons, which with one electron may be a form too, and the lowest", "starting_structures": "2, of which 1 trapped their charge elsewhere in the film and 1 gave electrons to the conduction band", "no_form": "r²SCAN found none here, and the hybrids weren't tried."}, {"charge": "−1", "searched_as": "H⁻ on metal", "starting_structures": "45, of which 3 went to another place or bonding and 18 gave electrons to the conduction band", "hydrogen_is": "H on metal", "hydrogen": [{"nearest_O_Å": 2.496, "its_metals": "In at 1.82 Å (5 O), In at 1.90 Å (5 O)", "Bader_charge_e": -0.44}], "from_the_chosen_site_Å": 3.26, "film's_change": {"furthest_move": "O by 1.56 Å", "move_over_0.5_Å": "1 O", "bonds_broken": "1 In–O", "bonds_made": "1 In–O"}, "atoms_within_3.5_Å_xyz": "H 0.00 0.00 0.00; In 1.52 0.47 -0.87; In -0.52 -0.03 1.83; Zn -1.54 1.27 -1.03; O -1.99 1.25 0.86; O -1.83 -0.48 -1.87; O 1.18 -1.33 -2.03; O 1.50 0.85 2.23; O 0.17 1.99 -2.02; O 0.60 -1.85 2.28; O 2.90 -0.79 0.03; O -2.35 -1.47 1.60; O -0.72 -3.23 -0.32; O 2.46 2.31 -0.30; Zn 2.43 -1.87 1.59", "H's_wavenumbers_cm⁻¹": [1666, 910, 564], "highest_filled_Kohn–Sham_level_with_over_8%_on_H,_where_near_or_over_the_valence_edge_eV": {"r²SCAN": -0.71, "HSE06": -1.55, "DD-PBE0": -2.18, "HISS": -2.36, "HSE06, relaxed": -1.65}, "formation_energy_eV": {"r²SCAN": 1.75, "HSE06": 1.77, "DD-PBE0": 1.48, "HISS": 1.58, "HSE06, relaxed": 1.69}, "of_which_the_images'_correction_in_r²SCAN_eV": 0.08, "to_add_for_a_free_energy_eV": {"for its H, against 0.05 bar of H₂": {"100 °C": 0.31, "250 °C": 0.43}}}, {"charge": "−1", "searched_as": "a hydroxyl beside two trapped electrons", "starting_structures": "98, of which 75 gave electrons to the conduction band, 3 went to another place or bonding and 3 trapped their charge elsewhere in the film", "hydrogen_is": "a hydroxyl", "hydrogen": [{"nearest_O_Å": 0.97, "next_O_Å": 2.03, "between_those_O_Å": 2.72, "nearest_O's_metals": "In at 2.26 Å (6 O), In at 2.38 Å (6 O), In at 2.46 Å (6 O)", "Bader_charge_e": 0.57}], "trapped_electrons": {"of_the_highest_filled_level": "In with 5 O has 13% (and gains 0.42 e), In with 5 O has 13% (and gains 0.38 e)", "closest_of_those_metals": "In–In at 2.89 Å, against 3.16 in the perfect film"}, "from_the_chosen_site_Å": 1.65, "film's_change": {"furthest_move": "O by 2.22 Å", "move_over_0.5_Å": "5 O and 1 In", "bonds_broken": "7 In–O", "bonds_made": "4 In–O"}, "atoms_within_3.5_Å_xyz": "H 0.00 0.00 0.00; O -0.95 0.03 0.19; O 1.20 1.59 -0.39; O 1.54 -1.29 0.50; In -0.76 2.29 -0.53; In 2.03 0.69 1.28; In 0.61 -2.20 -1.28; In -2.41 -0.48 -1.45; In -1.41 -2.07 1.37; O 1.89 -0.88 -2.27; O -1.49 1.35 -2.37; O -1.02 -1.45 -2.76; In 2.34 1.19 -2.04; O -0.81 2.89 1.50; O -0.71 -3.28 -0.21; O -3.00 -1.58 0.20", "H's_wavenumbers_cm⁻¹": [3615, 878, 714], "trapped_electrons'_Kohn–Sham_level_eV": {"r²SCAN": 0.33, "HSE06": 0.05, "DD-PBE0": -0.5, "HISS": -0.16}, "formation_energy_eV": {"r²SCAN": 1.86, "HSE06": 1.64, "DD-PBE0": 1.4, "HISS": 1.47}, "of_which_the_images'_correction_in_r²SCAN_eV": 0.05, "relaxed_at_+1,_in_r²SCAN_at_the_lower_cutoff": {"over_the_form_given_at_+1_eV": 2.47, "film's_furthest_atom_from_its_first_place_Å": 2.15}}], "level_(+1/−1)_from_the_conduction_edge_eV": {"r²SCAN": 1.63, "HSE06": 1.47, "DD-PBE0": 1.21, "HISS": 1.2, "HSE06, relaxed": 1.47}, "that_level_with_each_form_at_−1_eV": {"searched as H⁻ on metal": {"r²SCAN": 1.63, "HSE06": 1.54, "DD-PBE0": 1.26, "HISS": 1.25, "HSE06, relaxed": 1.47}, "searched as a hydroxyl beside two trapped electrons": {"r²SCAN": 1.68, "HSE06": 1.47, "DD-PBE0": 1.21, "HISS": 1.2}}, "stable_charge_at_the_conduction_edge,_before_any_hop": {"r²SCAN": "+1", "HSE06": "+1", "DD-PBE0": "+1", "HISS": "+1", "HSE06, relaxed": "+1"}, "those_methods_agree_on_it": true, "notes": ["In the second form at −1, in r²SCAN, HSE06 and HISS, the highest filled level lies over the conduction edge or within 0.3 eV of it, so in a larger cell the band may take its electrons.", "In the second form at −1, relaxing in HSE06 led to another structure, with a move of 0.7 Å, so that has no value.", "In the second form at −1, the film doesn't go back once the defect is undone, but in r²SCAN stays 2.19 eV over where it began."], "note_on_the_runs": "A run of rough relaxations has up to four, with the time of all and the steps of the longest.", "run_times": ["rough r²SCAN relaxations of a search, in our DFT code, 29 runs (174 to 175 atoms): 47 to 710 s each on 8 vCPUs (AMD EPYC, Intel Xeon).", "relaxations with a learned potential, and not DFT, 2 runs (175 atoms): 4 s each on one shared H100.", "r²SCAN relaxation and single point, in our DFT code, 5 runs (174 to 175 atoms): 207 to 509 s each on 8 vCPUs (AMD EPYC, Intel Xeon).", "single points in HSE06, DD-PBE0, HISS, with the search for lower states, in our DFT code, 4 runs (174 to 175 atoms): 46 to 53 s each on one H100.", "HSE06 relaxation and single point, in our DFT code, 4 runs (174 to 175 atoms): 23 to 33 s each on one H100.", "r²SCAN force constants by finite differences, in our DFT code, 3 runs (175 atoms): 257 to 830 s each on 8 vCPUs (Intel Xeon).", "rough r²SCAN relaxations of a search, in our DFT code, 29 runs (174 to 175 atoms): 110 to 1,497 s each on 4 vCPUs (AMD EPYC, Intel Xeon).", "the molecule H₂ in each method, in our DFT code (2 atoms): 63 s on one H200.", "single points in r²SCAN, HSE06, DD-PBE0, HISS, with the search for lower states, in our DFT code (174 atoms): 148 s on one H100.", "single points in HSE06, with the search for lower states, in our DFT code (174 atoms): 44 s on one H100."]}